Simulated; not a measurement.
{"formula": "Na5InCl8", "space_group": "Cmmm", "property": "orbital make-up of the electronic states", "method": {"name": "r²SCAN+rVV10, with Löwdin's projections of the states", "program": "our DFT code", "known_error": "In our tests on 61 crystals, our DFT code and VASP agreed within 0.05 eV on a centre and 1 point on a share nine times in ten, but another choice of orbitals often changes a share by 10 to 60% of itself, and typically moves a centre by 0.1 eV, or by 0.3 for an early metal's d and 0.7 for a metal's p."}, "notes": ["Our DFT code projects the states on free atoms' orbitals, made orthogonal by Löwdin's method, and our own script averages over energy, so counts and shares are approximate.", "A shell's centre is the mean energy of the middle 80% of its filled states, over all its element's atoms, and its marks are the means around their 10% and 90% points. Its count includes its share of the bonds, so a formally empty shell has one too.", "Energies are from the valence-band top, and states are counted down to −17 eV. A shell may have gaps between its marks, so its centre is a mean and needn't be a level. Weight in a distant band can pull a mark far out, and the centre too.", "The shares of the highest filled and the lowest empty state are means over any states that are degenerate with them. Those within 0.3 eV can differ, since a flatter band nearby can outweigh that state.", "The rest of the states lies in shells that aren't named, such as most elements' outer s, or in no orbital, as between the atoms. Most metals' empty p shells aren't projected on, so their neighbours' counts and shares take in part of that weight.", "These states are calculated without spin–orbit coupling, which would split In 5p.", "The remaining notes are on the crystal's structure and ground state.", "The gap of a halide in r²SCAN+rVV10 is typically 25 to 35% too narrow, by our tests."], "structure": {"cell": {"a": 7.794, "b": 11.107, "c": 7.891}, "sites": [["Na", "2a", 0, 0, 0], ["Na", "8m", 0.25, 0.25, 0.2402], ["In", "2d", 0, 0, 0.5], ["Cl", "4i", 0, 0.2452, 0], ["Cl", "4j", 0, 0.2312, 0.5], ["Cl", "8o", 0.2291, 0, 0.2743]], "relaxed_in": "r²SCAN+rVV10", "starting_structure": "a calculated one, made by putting other elements into a structure from the Materials Project or the Crystallography Open Database and relaxing it with the learned potential PET-OMat"}, "values": {"filled_shells": {"In 5s": {"electrons_per_atom": 0.8, "centre_eV": -5.58, "lower_mark_eV": -14.0, "upper_mark_eV": -4.3}, "In 5p": {"electrons_per_atom": 1.4, "centre_eV": null, "lower_mark_eV": null, "upper_mark_eV": -2.3}, "Cl 3p": {"electrons_per_atom": 5.6, "centre_eV": -1.05, "lower_mark_eV": -2.4, "upper_mark_eV": -0.3}}, "shares_within_0.3_eV_of_the_valence_band_top_percent": {"Cl 3p": 99, "the rest": 1}, "shares_within_0.3_eV_of_the_conduction_band_bottom_percent": {"In 5s": 48, "Cl 3p": 35, "the rest": 16}, "shares_of_the_highest_filled_state_percent": {"Cl 3p": 100}, "shares_of_the_lowest_empty_state_percent": {"In 5s": 42, "Cl 3p": 30, "the rest": 28}}, "ground_state": {"method": "r²SCAN+rVV10", "program": "our DFT code", "energy_above_hull_meV_per_atom": 3, "magnetic_order": "none"}, "notes_on_the_results": {"notes": ["Part of In 5p lies far down, among the s bands, which pull its lower mark down to −13.6 eV, and can pull its centre too, which comes out at −6.65 eV, so neither is given as a value."]}, "run_times": {"this_property": ["Our DFT code, r²SCAN+rVV10 single point with density of states (14 atoms, 4×4×4 k-mesh, 567-point k-mesh for the density of states): 14 s on 16 vCPUs (AMD EPYC)."]}}